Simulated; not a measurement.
{"formula": "Ca2CoSi2O7", "space_group": "P-42_1m", "property": "phonon spectrum", "method": {"name": "harmonic phonons by finite displacements in r²SCAN+U", "program": "Our DFT code for the forces and phonopy 4.13 for the interpolation, with our own scripts for the force constants and sums", "known_error": "In our tests of r²SCAN, 11 of 136 crystals with a measured structure had an imaginary mode, and in 7 crystals whose lowest mode was at 20i to 73i cm⁻¹, VASP's lay within 9 cm⁻¹ of it."}, "notes": ["The force constants are from frozen waves at 9 distinct wavevectors, on a superlattice that is at least 15 Å across.", "The LO–TO splitting is from Born charges and ε∞ found by perturbation theory in our DFT code with PBEsol+U, on the crystal as relaxed in PBEsol+U, with a U of 3.32 eV on Co, so the longitudinal modes and the highest frequency are less sure than the rest.", "The optical frequencies at Γ are without the shift of the longitudinal modes.", "The zone's boundary is listed only where a wave doubles the cell.", "The dispersion's lines are in the reciprocal axes of the conventional cell, and run from Γ up to the wave that doubles the primitive cell. A point with * is interpolated, which is least sure for the lowest branches, and can make a real mode imaginary. At ζ = 0 the longitudinal modes have their shift for that direction. A mode with * that lies below the lowest calculated one may be the interpolation's own error.", "A negative frequency is an imaginary one.", "The remaining notes are on the crystal's structure and ground state.", "In our tests on oxides, the gap in r²SCAN with a U missed measured ones by 0.5 eV on average, and was about as often too wide as too narrow.", "r²SCAN+U can choose the wrong magnetic order, or give one to a crystal that really has none."], "caution": "Some of these results are doubtful; see the notes after them.", "structure": {"cell": {"a": 7.832, "c": 5.004}, "sites": [["Ca", "4e", 0.1692, 0.6692, 0.4992], ["Co", "2a", 0, 0, 0], ["Si", "4e", 0.3592, 0.8592, 0.0699], ["O", "2c", 0, 0.5, 0.8149], ["O", "4e", 0.3571, 0.8571, 0.7507], ["O", "8f", 0.0817, 0.1863, 0.7755]], "relaxed_in": "r²SCAN+U (U = 2.3 eV on Co)", "starting_structure": "a calculated one from the Materials Project"}, "values": {"has_imaginary_modes": true, "most_imaginary_frequency_cm-1": -29, "most_imaginary_at": "X", "highest_frequency_cm-1": 1085, "optical_frequencies_at_gamma_cm-1": [47, 65, 65, 83, 117, 117, 125, 128, 133, 133, 155, 155, 162, 162, 162, 170, 194, 197, 197, 199, 211, 213, 244, 246, 259, 259, 264, 265, 275, 275, 286, 307, 311, 311, 337, 337, 367, 427, 445, 452, 452, 471, 475, 481, 481, 481, 501, 535, 535, 595, 595, 613, 614, 657, 670, 840, 840, 906, 907, 909, 909, 909, 980, 980, 988, 1012, 1015, 1028, 1028], "highest_longitudinal_frequency_at_gamma_cm-1": 1080, "frequencies_at_zone_boundary_cm-1": {"X": [-29, -29, 69, 69, 76, 76, 107, 107, 119, 119, 137, 137, 141, 141, 148, 148, 164, 164, 179, 179, 194, 194, 229, 229, 236, 236, 246, 246, 262, 262, 267, 267, 284, 284, 318, 318, 322, 322, 350, 350, 438, 438, 463, 463, 480, 480, 482, 482, 514, 514, 529, 529, 593, 593, 616, 616, 664, 664, 847, 847, 903, 903, 910, 910, 958, 958, 1003, 1003, 1012, 1012, 1037, 1037], "A": [24, 24, 60, 60, 85, 85, 108, 108, 108, 108, 120, 120, 139, 139, 152, 152, 156, 156, 172, 172, 175, 175, 218, 218, 227, 227, 246, 246, 254, 254, 262, 262, 275, 275, 323, 323, 341, 341, 346, 346, 442, 442, 459, 459, 479, 479, 491, 491, 507, 507, 513, 513, 590, 590, 610, 610, 665, 665, 854, 854, 904, 904, 905, 905, 950, 950, 1007, 1007, 1032, 1032, 1042, 1042], "R": [29, 29, 77, 77, 82, 82, 109, 109, 113, 113, 121, 121, 132, 132, 139, 139, 153, 153, 172, 172, 181, 181, 217, 217, 228, 228, 241, 241, 254, 254, 261, 261, 279, 279, 317, 317, 337, 337, 359, 359, 439, 439, 467, 467, 478, 478, 483, 483, 503, 503, 522, 522, 586, 586, 617, 617, 663, 663, 847, 847, 904, 904, 917, 917, 941, 941, 1004, 1004, 1025, 1025, 1053, 1053], "M": [47, 47, 70, 70, 79, 79, 91, 91, 94, 94, 121, 121, 143, 143, 151, 151, 176, 176, 186, 186, 215, 215, 224, 224, 226, 226, 249, 249, 252, 252, 264, 264, 285, 285, 312, 312, 320, 320, 373, 373, 438, 438, 457, 457, 475, 475, 492, 492, 497, 497, 530, 530, 593, 593, 618, 618, 666, 666, 852, 852, 904, 904, 905, 905, 955, 955, 1006, 1006, 1009, 1009, 1038, 1038], "Z": [50, 58, 58, 78, 88, 88, 109, 109, 114, 120, 120, 122, 125, 125, 127, 143, 145, 159, 159, 170, 178, 178, 197, 203, 236, 236, 240, 244, 245, 255, 270, 281, 281, 301, 324, 327, 327, 348, 348, 357, 434, 434, 456, 456, 480, 484, 486, 486, 487, 507, 526, 526, 582, 582, 622, 626, 664, 664, 841, 841, 908, 908, 911, 911, 923, 962, 998, 998, 1026, 1026, 1030, 1083]}, "dispersion_cm-1": {"(ζ, 0, 0)": {"ζ = 0": [0, 0, 0, 47, 65, 66, 83, 117, 125, 128, 133, 133, 143, 155, 156, 162, 162, 170, 186, 195, 197, 199, 199, 211, 213, 244, 246, 259, 264, 265, 265, 275, 286, 295, 307, 311, 312, 337, 343, 367, 427, 445, 452, 471, 475, 481, 481, 481, 501, 515, 535, 536, 595, 595, 613, 614, 657, 671, 839, 850, 906, 907, 909, 909, 948, 980, 988, 1000, 1012, 1015, 1028, 1043], "ζ = 1/4*": [-27, 38, 42, 46, 68, 88, 88, 108, 119, 122, 133, 133, 144, 148, 151, 155, 169, 172, 176, 188, 189, 204, 209, 220, 228, 244, 245, 251, 262, 262, 265, 269, 286, 293, 311, 314, 318, 333, 340, 363, 431, 442, 458, 468, 475, 480, 482, 483, 504, 519, 531, 534, 594, 594, 615, 615, 659, 669, 842, 849, 904, 905, 909, 910, 951, 969, 997, 1002, 1012, 1014, 1031, 1041], "ζ = 3/8*": [-36, 23, 54, 61, 78, 90, 99, 105, 115, 123, 134, 135, 141, 144, 150, 153, 163, 170, 175, 184, 190, 200, 220, 229, 234, 241, 244, 247, 260, 262, 265, 269, 284, 288, 315, 316, 320, 328, 343, 358, 434, 440, 460, 465, 478, 480, 482, 483, 508, 520, 527, 532, 593, 594, 616, 616, 661, 666, 844, 848, 903, 904, 910, 911, 954, 963, 1001, 1003, 1011, 1013, 1034, 1039], "ζ = 1/2": [-29, -29, 69, 69, 76, 76, 107, 107, 119, 119, 137, 137, 141, 141, 148, 148, 164, 164, 179, 179, 194, 194, 229, 229, 236, 236, 246, 246, 262, 262, 267, 267, 284, 284, 318, 318, 322, 322, 350, 350, 438, 438, 463, 463, 480, 480, 482, 482, 514, 514, 529, 529, 593, 593, 616, 616, 664, 664, 847, 847, 903, 903, 910, 910, 958, 958, 1003, 1003, 1012, 1012, 1037, 1037]}, "(ζ, ζ, 0)": {"ζ = 0": [0, 0, 0, 47, 65, 66, 83, 117, 125, 128, 133, 133, 143, 155, 156, 162, 162, 170, 186, 195, 197, 199, 199, 211, 213, 244, 246, 259, 264, 265, 265, 275, 286, 295, 307, 311, 312, 337, 343, 367, 427, 445, 452, 471, 475, 481, 481, 481, 501, 515, 535, 536, 595, 595, 613, 614, 657, 671, 839, 850, 906, 907, 909, 909, 948, 980, 988, 1000, 1012, 1015, 1028, 1043], "ζ = 1/4*": [-33, 38, 44, 70, 81, 86, 98, 107, 108, 123, 125, 129, 131, 145, 150, 159, 165, 167, 173, 192, 195, 207, 215, 226, 233, 239, 247, 251, 256, 260, 268, 269, 277, 293, 311, 316, 319, 328, 346, 370, 433, 441, 459, 465, 474, 481, 481, 486, 502, 514, 526, 535, 593, 594, 616, 617, 661, 669, 845, 851, 905, 905, 907, 908, 953, 964, 1001, 1003, 1011, 1013, 1032, 1040], "ζ = 1/2": [47, 47, 70, 70, 79, 79, 91, 91, 94, 94, 121, 121, 143, 143, 151, 151, 176, 176, 186, 186, 215, 215, 224, 224, 226, 226, 249, 249, 252, 252, 264, 264, 285, 285, 312, 312, 320, 320, 373, 373, 438, 438, 457, 457, 475, 475, 492, 492, 497, 497, 530, 530, 593, 593, 618, 618, 666, 666, 852, 852, 904, 904, 905, 905, 955, 955, 1006, 1006, 1009, 1009, 1038, 1038]}, "(0, 0, ζ)": {"ζ = 0": [0, 0, 0, 47, 65, 65, 83, 117, 117, 125, 128, 133, 133, 155, 155, 162, 162, 162, 184, 195, 197, 197, 204, 211, 213, 244, 246, 259, 259, 264, 269, 275, 275, 307, 311, 311, 331, 337, 337, 391, 427, 445, 452, 452, 471, 477, 481, 481, 481, 501, 535, 535, 595, 595, 613, 643, 657, 672, 839, 839, 907, 909, 909, 909, 910, 980, 980, 988, 1012, 1028, 1028, 1080], "ζ = 1/4": [32, 42, 42, 80, 80, 88, 102, 109, 109, 126, 132, 132, 136, 145, 145, 148, 159, 159, 163, 179, 180, 180, 181, 217, 226, 235, 242, 246, 246, 262, 269, 281, 281, 314, 321, 321, 324, 341, 341, 376, 431, 439, 454, 454, 474, 482, 483, 483, 484, 504, 531, 531, 588, 588, 615, 638, 659, 670, 840, 840, 908, 908, 909, 910, 914, 976, 989, 989, 1021, 1027, 1027, 1085], "ζ = 1/2": [50, 58, 58, 78, 88, 88, 109, 109, 114, 120, 120, 122, 125, 125, 127, 143, 145, 159, 159, 170, 178, 178, 197, 203, 236, 236, 240, 244, 245, 255, 270, 281, 281, 301, 324, 327, 327, 348, 348, 357, 434, 434, 456, 456, 480, 484, 486, 486, 487, 507, 526, 526, 582, 582, 622, 626, 664, 664, 841, 841, 908, 908, 911, 911, 923, 962, 998, 998, 1026, 1026, 1030, 1083]}}, "density_of_states": {"bin_width_cm-1": 100, "percent_of_modes": [8, 21, 17, 8, 12, 8, 6, 0, 3, 10, 7], "percent_imaginary": 0.9}, "mean_frequency_cm-1": null, "zero_point_energy_meV_per_atom": null, "vibrational_entropy_J_per_K_mol_atoms": null, "isochoric_heat_capacity_J_per_K_mol_atoms": null}, "ground_state": {"method": "r²SCAN+U", "program": "our DFT code", "energy_above_hull_meV_per_atom": 15, "magnetic_order": "antiferromagnetic"}, "notes_on_the_results": {"notes": ["There are imaginary modes at 1 of the 9 wavevectors that were calculated. The lowest calculated mode is 29i cm⁻¹ at X. It has 58% of its kinetic energy on O and 28% on Ca. O moves furthest. So the crystal would distort at 0 K, unless zero-point motion prevents it. Heat can make such a structure stable, which harmonic phonons can't show.", "The sums over the modes don't count as values, since they need every mode to be real. With every imaginary mode, which is 0.9% of all, taken as a real one of the same size, the sums over the zone give a mean frequency of 425 cm⁻¹, a zero-point energy of 78.9 meV per atom, and at 298 K an entropy of 19.8 and a heat capacity of 17.5 J/(K·mol of atoms). The lowest gap in the spectrum runs from 391 to 427 cm⁻¹.", "The forces are those of its calculated antiferromagnetic order at 0 K."]}, "run_times": {"this_property": ["Our DFT code, r²SCAN+U single point, 93 runs (spin-polarised): from 35 s (24 atoms, 32 k-points) to 7.4 min (48 atoms, 16 k-points) on 4 vCPUs, summing to 3.1 h.", "Our DFT code, r²SCAN+U single point, 40 runs (96 atoms, spin-polarised): from 55 s (2×2×2 k-mesh) to 90 s (8 k-points) on 16 vCPUs (AMD EPYC), summing to 46 min.", "Our DFT code, PBEsol+U single point, 4 runs (24 atoms, spin-polarised): from 11 s (16 k-points, light settings) to 24 s (45 k-points) on 4 vCPUs (AMD EPYC), summing to 64 s.", "Our DFT code, PBEsol+U single point (24 atoms, 128 k-points, spin-polarised): 15 s on 16 vCPUs (AMD EPYC).", "Our DFT code, PBEsol+U search for the lowest filling of the orbitals, 2 runs (24 atoms, 8 k-points, spin-polarised, light settings): 8 to 14 s each on 4 vCPUs (AMD EPYC).", "Our DFT code, PBEsol+U relaxation (24 atoms, 45 k-points, spin-polarised, 6 steps): 14 s on 16 vCPUs (AMD EPYC).", "Our DFT code, PBEsol+U single point with band energies, 2 runs (24 atoms, 128 k-points, spin-polarised): 18 s (bands at 6 k-points) and 31 s (bands at 47 k-points) on 16 vCPUs (AMD EPYC).", "Our DFT code, PBEsol+U DFPT permittivity and Born charges with their ground state (24 atoms, 45 k-points, further k-points of its own for the field's response, spin-polarised): 2.4 min on 4 vCPUs (Intel Xeon 6975P-C).", "phonopy, phonon spectrum and thermal properties from given force constants (24 atoms): 5 s on 4 vCPUs (AMD EPYC).", "phonopy, phonon density of states from given force constants (24 atoms): 3 s on 4 vCPUs (AMD EPYC).", "phonopy, phonon dispersion from given force constants (24 atoms): 2 s on 4 vCPUs (AMD EPYC).", "Together these used 25 vCPU-hours."]}}